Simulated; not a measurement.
{"formula": "SrAl2SiO6", "space_group": "C2/c", "property": "effective masses", "method": {"name": "r²SCAN without spin–orbit coupling or phonons, as the bare bands' conductivity masses, averaged over each edge's carriers at 300 K", "program": "The DFT code and BoltzTraP2 26.3.1", "known_error": "In our tests against HSE06 with spin–orbit coupling, r²SCAN's mean masses were 8% off for the electrons of 12 semiconductors and 13% off for the holes of nine, which were mostly too light."}, "notes": ["A carrier's mass is the harmonic mean over directions.", "The distance to the next band is the least at one k-point, among the states within 0.1 eV of the edge.", "Coordinates of k are in the reciprocal axes of the conventional cell.", "The remaining notes are on the crystal's structure and ground state.", "The gap in r²SCAN is typically 20 to 30% too narrow, by our tests."], "values": {"electron_mass_mₑ": 0.46, "electron_masses_by_direction_mₑ": {"along b": 0.47, "across that direction": 0.46}, "electron_density_of_states_mass_mₑ": 0.46, "effective_density_of_conduction_states_at_300_K_per_cm3": 7.8e+18, "conduction_bottom_at": "Γ", "distance_to_the_next_conduction_band_eV": 2.21, "hole_mass_mₑ": 2.9, "hole_masses_by_direction_mₑ": {"at 11° from the normal to the bc plane": 1.6, "at 11° from c": 3.5, "along b": 6.7}, "hole_density_of_states_mass_mₑ": 3.0, "effective_density_of_valence_states_at_300_K_per_cm3": 1.3e+20, "valence_top_at": "zone-boundary point k = (1, 0, 0)", "distance_to_the_next_valence_band_eV": 0.24}, "structure": {"cell": {"a": 10.751, "b": 9.126, "c": 6.198, "beta": 120.54}, "sites": [["Sr", "4e", 0, 0.1914, 0.25], ["Al", "8f", 0.2052, 0.4381, 0.1549], ["Si", "4e", 0, 0.809, 0.25], ["O", "8f", 0.0997, 0.2836, 0.0001], ["O", "8f", 0.1047, 0.0913, 0.6925], ["O", "8f", 0.1773, 0.4396, 0.4146]], "relaxed_in": "r²SCAN", "starting_structure": "a calculated one from the Alexandria database"}, "ground_state": {"method": "r²SCAN", "program": "dft", "energy_above_hull_meV_per_atom": 72, "magnetic_order": "none"}, "run_times": {"this_property": ["r²SCAN single point with band energies, 5 runs (20 atoms, 36 k-points): from 10 s (bands at 66 k-points) to 15 s (bands at 320 k-points) on 16 vCPUs (AMD EPYC), summing to 65 s.", "BoltzTraP2, band interpolation and Boltzmann transport (20 atoms, 4 bands, 455 irreducible k-points): 5 s on 4 vCPUs (AMD EPYC).", "Together these used 18 vCPU-minutes."]}}